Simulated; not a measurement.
{"formula": "Rb2SnI6", "space_group": "Fm-3m", "property": "effective masses", "method": {"name": "r²SCAN+rVV10 without spin–orbit coupling or phonons, as the bare bands' conductivity masses, averaged over each edge's carriers at 300 K", "program": "The DFT code and BoltzTraP2 26.3.1"}, "notes": ["The distance to the next band is the least at one k-point, among the states within 0.1 eV of the edge.", "Spin–orbit coupling on its heavy atoms can change the masses markedly.", "Spin–orbit coupling splits a degenerate valence top, and in our tests on nine cubic crystals made the holes' density-of-states mass 1.8 times lighter.", "The remaining notes are on the crystal's structure and ground state.", "A real form can lie above another if it is made at high pressure or temperature. DFT can also misrank two forms, as r²SCAN puts rutile above anatase, and hcp Co above bcc.", "The ground state's two gaps alone don't show whether spin–orbit coupling has inverted the bands."], "caution": "Some of these results are doubtful; see the notes after them.", "values": {"electron_mass_mₑ": 0.21, "electron_density_of_states_mass_mₑ": 0.2, "effective_density_of_conduction_states_at_300_K_per_cm3": 2.2e+18, "conduction_bottom_at": "Γ", "distance_to_the_next_conduction_band_eV": 3.96, "hole_mass_mₑ": 1.1, "hole_density_of_states_mass_mₑ": 4.4, "effective_density_of_valence_states_at_300_K_per_cm3": 2.3e+20, "valence_top_at": "Γ", "distance_to_the_next_valence_band_eV": 0.0}, "structure": {"cell": {"a": 11.505}, "sites": [["Rb", "8c", 0.25, 0.25, 0.25], ["Sn", "4a", 0, 0, 0], ["I", "24e", 0.2489, 0, 0]], "relaxed_in": "r²SCAN+rVV10", "starting_structure": "a measured one from the Crystallography Open Database"}, "ground_state": {"method": "r²SCAN+rVV10", "program": "dft", "energy_above_hull_meV_per_atom": 11, "magnetic_order": "none"}, "notes_on_the_results": {"notes": ["Three bands meet at the valence top.", "The gap of these bands, 0.18 eV, is well under HSE06's with spin–orbit coupling, 0.54, so a light band's mass is probably too light.", "The remaining notes are on the crystal's structure and ground state.", "The crystal lies 11 meV per atom above another structure of this formula, one from Alexandria in space group P2_1/c.", "In r²SCAN+rVV10, a gap as narrow as this crystal's is often half the real one, or less."], "on_the_method": {"known_error": "These bands' gap is far from HSE06's, which our tests don't cover, and a light band's mass can then be off by a factor of two or more."}}, "run_times": {"this_property": ["r²SCAN+rVV10 single point with band energies, 2 runs (9 atoms, 4×4×4 k-mesh): 15 s (bands at 10 k-points) and 15 s (bands at 34 k-points) on 4 vCPUs (AMD EPYC).", "r²SCAN+rVV10 single point with band energies, 4 runs (9 atoms, 4×4×4 k-mesh): from 7 s (bands at 65 k-points) to 24 s (bands at 320 k-points) on 16 vCPUs (AMD EPYC), summing to 57 s.", "BoltzTraP2, band interpolation and Boltzmann transport (9 atoms, 6 bands, 242 irreducible k-points): 7 s on 4 vCPUs (AMD EPYC).", "Together these used 18 vCPU-minutes."]}}